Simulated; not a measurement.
{"formula": "ZnInGaSe4", "space_group": "I-4", "property": "Pockels effect", "method": {"name": "r²SCAN perturbation theory for χ⁽²⁾, the Raman tensors and the Born charges, and r²SCAN+rVV10 finite displacements for the vibrations at Γ, in a clamped cell at 0 K and at low optical frequency", "program": "The DFT code, with our own scripts for combining those by Veithen, Gonze and Ghosez's formula", "known_error": "In our tests on ten bulk crystals with gaps over 1.5 eV in r²SCAN, a main entry was typically 16% from the measured one and 0.6 to 1.3 times it, but three or four times off against films of AlN and GaN, and other entries were rougher."}, "notes": ["r is in Voigt's notation, with x, y and z along a, b and c. Symmetry gives the entries that aren't listed, and all change sign in the inverted crystal.", "Each largest value is over all polarisations of the light and directions of the field. The field's sense, which isn't given, is the one that makes r positive, and its parts' signs follow that.", "A field E changes the refractive index n by −n³rE/2.", "The remaining notes are on the crystal's structure and ground state.", "The gap in r²SCAN+rVV10 is typically 20 to 30% too narrow, by our tests."], "structure": {"cell": {"a": 5.556, "c": 11.401}, "sites": [["Zn", "2a", 0, 0, 0], ["In", "2c", 0, 0.5, 0.25], ["Ga", "2b", 0, 0, 0.5], ["Se", "8g", 0.2193, 0.2733, 0.6261]], "relaxed_in": "r²SCAN+rVV10", "starting_structure": "a calculated one, made by putting other elements into a structure from the Materials Project or the Crystallography Open Database and relaxing it with the learned potential PET-OMat"}, "values": {"largest_r_pm_per_V": 4.18, "largest_n3r_pm_per_V": 76.3, "largest_n3r_over_the_permittivity_along_the_field_pm_per_V": 7.46, "of_the_largest_r": {"light_polarised": "at θ = 63° from z and φ = −42° from x", "field": "at θ = 39° from z and φ = −38° from x", "electrons_part_pm_per_V": 3.62, "ions_part_pm_per_V": 0.55, "clamped_permittivity_along_the_field": 10.2, "vibrations_that_give_most": [{"frequency_cm-1": 107, "part_pm_per_V": 0.92, "kinetic_energy": "50% on Se and 45% on In"}, {"frequency_cm-1": 209, "part_pm_per_V": -0.41, "kinetic_energy": "62% on Se and 29% on In"}]}, "r_pm_per_V": {"r63": -4.02, "r41": -3.26, "r51": 0.55, "r13": 0.41}, "electrons_parts_pm_per_V": {"r63": -3.17, "r41": -3.21, "r51": 0.44, "r13": 0.44}, "ions_parts_pm_per_V": {"r63": -0.85, "r41": -0.05, "r51": 0.11, "r13": -0.02}, "refractive_indices_for_light_polarised": {"across c": 2.637, "along c": 2.621}}, "ground_state": {"method": "r²SCAN+rVV10", "program": "dft", "energy_above_hull_meV_per_atom": 3, "magnetic_order": "none"}, "notes_on_the_results": {"notes": ["The electrons' response keeps r²SCAN's own gap, which is about 1.7 eV on its k-mesh, though a mesh can miss the band edges. The cell is clamped, as above its acoustic resonances, so the part that a piezoelectric strain adds is left out.", "The product n³r is largest for about the same light and field as r.", "The ratio of n³r to the clamped permittivity along the field is largest for about the same light and field as r."]}, "run_times": {"this_property": ["r²SCAN DFPT Raman tensors and χ⁽²⁾ with their ground state (7 atoms, 4×4×4 k-mesh, 8×8×8 k-mesh for the density and further k-points of its own for the field's response): 7.1 min on 16 vCPUs (Intel Xeon).", "r²SCAN+rVV10 finite-difference Γ-point phonons with their ground state (7 atoms, 75 k-points): 38 s on 16 vCPUs (AMD EPYC).", "r²SCAN DFPT permittivity and Born charges with their ground state (7 atoms, 75 k-points, 6×6×6 k-mesh for the density and further k-points of its own for the field's response): 24 s on 16 vCPUs (AMD EPYC).", "Together these used 2.2 vCPU-hours."]}}